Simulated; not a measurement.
{"formula": "Ba3SbO6", "space_group": "P2_1/c", "property": "band gap", "method": {"name": "HSE06, without phonons or spin–orbit coupling", "program": "dft", "known_error": "We have no test on such magnets, and in our tests on 44 magnetic insulators of 3d metals HSE06 missed the measured gap by 0.7 eV on average."}, "notes": ["The least direct gap is taken within one spin.", "HSE06's band edges were sought on its k-mesh, at points where the ground state's bands lie at or near their edges, and where its own levels pointed to a narrower gap. So a place that symmetry doesn't fix is usually taken from those bands, and is only rough.", "HSE06 with spin–orbit coupling isn't set up here for magnets.", "Spin–orbit coupling, which is left out, may change this gap.", "Coordinates of k are in the reciprocal axes of the conventional cell.", "The remaining notes are on the crystal's structure and ground state.", "Without a U, r²SCAN can turn an insulating oxide or halide with moments into a metal.", "r²SCAN can give a metal moments that are too large, or that the real one lacks, and can choose the wrong order."], "caution": "The crystal's structure or ground state is in some doubt; see the notes after the results.", "values": {"band_gap_eV": 0.29, "gap_type": "indirect, but nearly direct", "valence_top_at": "near k = (0.33, 0, −0.33)", "conduction_bottom_at": "Γ", "least_direct_gap_eV": 0.32, "least_direct_gap_at": "Γ", "band_gap_with_spin_orbit_eV": null, "sizes_of_the_largest_moments_within_atomic_spheres_μB": {"O": 0.25}}, "structure": {"cell": {"a": 6.218, "b": 6.374, "c": 10.77, "beta": 124.87}, "sites": [["Ba", "2a", 0, 0, 0], ["Ba", "4e", 0.2614, 0.0395, 0.7475], ["Sb", "2d", 0.5, 0, 0.5], ["O", "4e", 0.1936, 0.0416, 0.2863], ["O", "4e", 0.2851, 0.6802, 0.0405], ["O", "4e", 0.3858, 0.2481, 0.0593]], "relaxed_in": "r²SCAN", "starting_structure": "a calculated one from the Alexandria database"}, "ground_state": {"method": "r²SCAN", "program": "dft", "energy_above_hull_meV_per_atom": 72, "band_gap_eV": 0.0, "band_gap_with_spin_orbit_eV": 0.0, "magnetic_order": "ferromagnetic", "kind_of_order_is_decided_in_this_method": false}, "notes_on_the_results": {"notes": ["Both edges belong to the minority spin.", "The remaining notes are on the crystal's structure and ground state.", "The magnetic order is undecided, since the lowest states are too close to rank with confidence."]}, "run_times": {"this_property": ["HSE06 single point with band energies, 3 runs (20 atoms, 54 k-points, spin-polarised): from 2.2 min (bands at 5 k-points) to 2.5 min (bands at 9 k-points) on 16 vCPUs (AMD EPYC), summing to 7.0 min."]}}